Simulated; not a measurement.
{"formula": "CuC3NH4I", "space_group": "P-1", "property": "refractive index and optical absorption", "method": {"name": "r²SCAN+rVV10 by independent particles, moved to HSE06's gap, without excitons, local fields, phonons or spin–orbit coupling", "program": "dft", "known_error": "In our tests on 54 crystals with direct gaps over 1.2 eV, it missed the refractive index measured below the gap by 3% on average, while Abbe numbers were about a quarter too high, and absorption near the edge was often only half the measured."}, "notes": ["Local fields would lower the index and the absorption most for light polarised perpendicular to its layers. In our tests on four layered semiconductors, that index less the one within the layers was 0.2 to 0.6 too high, so a large birefringence may be half the real one, and a small one many times too small or of the wrong sign. If p, d or f levels of I form a band edge, spin–orbit coupling mixes them, which can brighten a weak or forbidden transition, though not one that parity forbids, and can shrink the spread between polarisations.", "The onsets share the error of HSE06's gap. In our tests on 80 compounds of Cu or Ag, HSE06 missed the measured gap by 0.35 eV on average, and was usually too narrow.", "Coordinates of k are in the reciprocal axes of the conventional cell.", "The remaining notes are on the crystal's structure and ground state.", "Another structure of this formula may hold other molecules, as an isomer does, and then isn't a form of the same compound.", "r²SCAN binds monovalent Cu in halides too weakly against divalent Cu and the metal, by 0.3 to 0.5 eV for each Cu atom in our tests against measurement. So it makes the real CuCl, CuBr and CuI unstable, and halides with less Cu too stable.", "r²SCAN+rVV10 puts Cu's and Ag's filled d levels too high, so such a compound's gap is typically 0.6 to 1.1 eV too narrow, and can close."], "caution": "Some of these results are doubtful; see the notes after them.", "structure": {"cell": {"a": 4.203, "b": 7.983, "c": 8.173, "alpha": 111.43, "beta": 102.87, "gamma": 93.07}, "sites": [["N", "2i", 0.1155, 0.1502, 0.1651], ["H", "2i", 0.1502, -0.0078, 0.7299], ["H", "2i", 0.2704, 0.4176, 0.032], ["H", "2i", 0.3819, 0.6454, 0.8532], ["H", "2i", 0.5076, 0.2731, 0.9037], ["Cu", "2i", 0.2769, 0.3588, 0.4039], ["C", "2i", 0.0817, 0.9958, 0.8513], ["C", "2i", 0.1998, 0.1461, 0.0137], ["C", "2i", 0.413, 0.3056, 0.0239], ["I", "2i", 0.1717, 0.6833, 0.407]], "relaxed_in": "r²SCAN+rVV10", "starting_structure": "a measured one from the Crystallography Open Database"}, "values": {"refractive_index_at_long_wavelengths": 2.03, "electronic_permittivity": 4.13, "refractive_index_at_589_nm": 2.18, "refractive_index_at_589_nm_by_polarisation": {"at 25° from a": 2.0, "at 25° from c": 2.15, "at 54° from b": 2.39}, "birefringence_at_long_wavelengths": 0.238, "birefringence_at_589_nm": 0.391, "abbe_number": null, "onset_of_direct_absorption_at_1_per_μm_eV": 2.4, "onset_above_band_gap_eV": 0.37, "onset_of_direct_absorption_at_10_per_μm_eV": 2.89, "direct_absorption_at_589_nm_per_μm": 0, "efficiency_of_an_ideal_solar_cell_0.5_μm_thick_by_direct_absorption_percent": 11.4}, "ground_state": {"method": "r²SCAN+rVV10", "program": "dft", "energy_above_hull_meV_per_atom": 189, "magnetic_order": "none"}, "notes_on_the_results": {"notes": ["Every transition is moved up by 1.08 eV, which makes the least direct gap 2.40 eV, as in HSE06. The band gap in HSE06 is 2.03 eV, and without phonons nothing is absorbed between the two.", "The transition across r²SCAN+rVV10's least direct gap, at a point near k = (0.48, 0.25, −0.34), is weak: its Kane energy 2|p|²/m is 0.04 eV, as a mean over polarisations. No transition at that point up to 3.0 eV higher has a mean Kane energy of 1 eV.", "Some polarisation reaches 1 per μm at 2.40 eV, and at 2.53 eV all of them do, a spread of 0.13 eV.", "Up to 9 eV, the mean ε₂, smoothed, has peaks of 3.1 at 3.0 eV, 4.5 at 6.3 eV, 3.4 at 7.3 eV and 6.0 at 8.4 eV.", "The mean index rises by 0.2244 from 656 to 486 nm, for an Abbe number of 5.3, which doesn't count, since the crystal absorbs at or near those wavelengths.", "Sunlight (AM1.5G) offers 14.0 mA/cm² above the band gap of 2.03 eV, of which a film 500 nm thick on a mirror, with no reflection at its front, absorbs 7.2. With only the radiative loss of a perfect absorber with that gap, a film's efficiency would be 11.4%. That counts only direct absorption. With so indirect a gap a real film also absorbs with a phonon's help, as silicon does, and could be far more efficient.", "Spin–orbit coupling, which is left out, narrows the least direct gap by 0.11 eV, and may move the onsets by as much.", "The remaining notes are on the crystal's structure and ground state.", "Its volume ends 6% smaller than in the measured structure from which it began. The calculation leaves out thermal and zero-point expansion.", "Another structure of this formula, a measured one (COD 7217320) in space group Pcca, lies 5 meV per atom below the crystal."]}, "run_times": {"this_property": ["HSE06 single point with band energies (20 atoms, 72 k-points, bands at 5 k-points): 2.9 min on 16 vCPUs (AMD EPYC).", "r²SCAN+rVV10 single point with independent-particle optics, 2 runs (20 atoms, 72 k-points): 23 s (1 k-point for the optics, 26 empty bands) and 2.8 min (56 empty bands) on 16 vCPUs (AMD EPYC).", "Together these used 96 vCPU-minutes."]}}